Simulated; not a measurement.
{"formula": "BaMg2IrGa", "space_group": "P4/mmm", "property": "phonon-limited electrical resistivity", "method": {"name": "An attempt at harmonic phonons and their coupling to each spin's electrons by linear response in PBEsol, without spin–orbit coupling", "program": "dft", "known_error": "It leaves out magnons and disorder of the spins, and in our tests it gave 0.24 to 0.79 times the measured resistivities of seven magnets that are ordered at 300 K, and Fe's current a polarisation of 21%, against 77% measured in a film (arXiv:2412.20531)."}, "notes": ["It's in PBEsol since we don't run r²SCAN's linear response on magnets."], "caution": "The crystal's structure or ground state is in some doubt; see the notes after the results.", "structure": {"cell": {"a": 5.087, "c": 4.859}, "sites": [["Ba", "1a", 0, 0, 0], ["Mg", "2e", 0, 0.5, 0.5], ["Ir", "1d", 0.5, 0.5, 0.5], ["Ga", "1c", 0.5, 0.5, 0]], "relaxed_in": "r²SCAN", "starting_structure": "a calculated one from the Open Quantum Materials Database"}, "values": {"resistivity_300K_microohm_cm": null}, "ground_state": {"method": "r²SCAN", "program": "dft", "energy_above_hull_meV_per_atom": 0, "magnetic_order": "ferromagnetic", "kind_of_order_is_decided_in_this_method": false}, "notes_on_the_results": {"notes": ["No value is given. PBEsol loses its moments, so the response would be of another state than the ground state's. Either state may be the real one.", "The remaining notes are on the crystal's structure and ground state.", "The magnetic order is undecided, since a rougher run with opposed spins, which are slight within the atomic spheres, ended near or below parallel spins and wasn't followed up. DFT often gives a metal weak moments that the real one lacks, so this one's may not be real."]}, "run_times": {"this_property": ["PBEsol single point, 3 runs (5 atoms): from 8 s (5×5×5 k-mesh, spin-polarised) to 15 s (686 k-points, spin-polarised) on 4 vCPUs (Intel Xeon), summing to 34 s.", "PBEsol relaxation (5 atoms, 288 k-points, 5 steps): 16 s on 4 vCPUs (Intel Xeon).", "Together these used 3.3 vCPU-minutes."]}}